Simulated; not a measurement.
{"formula": "LiFeW2O8", "space_group": "C2/c", "property": "band gap", "method": {"name": "HSE06, without phonons or spin–orbit coupling, but for the values that name the coupling", "program": "dft", "known_error": "In our tests on 44 magnetic insulators of 3d metals, HSE06 missed the measured gap, mostly an edge of absorption, by 0.7 eV on average, and was usually too wide."}, "notes": ["Whether the gap is direct is judged in the zone of the magnetic cell, which is twice as large as the crystal's primitive cell and folds its bands.", "Excitations within a partly filled d shell can absorb light far below this gap.", "That is with the moments along c, and is only an estimate, since a magnet's band edges may be other states in the two methods.", "The remaining notes are on the crystal's structure and ground state.", "r²SCAN+U can choose the wrong magnetic order, or give one to a crystal that really has none."], "structure": {"cell": {"a": 9.303, "b": 11.442, "c": 4.901, "beta": 90.59}, "sites": [["Li", "4e", 0, 0.1585, 0.25], ["Fe", "4e", 0, 0.6666, 0.25], ["W", "8f", 0.2469, 0.0915, 0.745], ["O", "8f", 0.1203, 0.3184, 0.088], ["O", "8f", 0.122, 0.1937, 0.6051], ["O", "8f", 0.137, 0.4408, 0.574], ["O", "8f", 0.1456, 0.0485, 0.0558]], "relaxed_in": "r²SCAN+U (U = 2.5 eV on Fe and 3 eV on W)", "starting_structure": "a measured one from the Crystallography Open Database"}, "values": {"band_gap_eV": 3.73, "gap_type": "direct", "least_direct_gap_eV": 3.73, "band_gap_with_spin_orbit_eV": 3.71, "sizes_of_the_largest_moments_within_atomic_spheres_μB": {"Fe": 4.04, "O": 0.1}}, "measured": ["Measured: ordered moment 4.2 μB (monoclinic wolframite-type double tungstate, for Fe, 5 K, neutron powder diffraction).", "Measured: ordered moment 4.2 μB (for Fe, give or take 0.1, the amplitude of a nearly circular cycloid, at 5 K, by neutron diffraction, on a powder)."], "ground_state": {"method": "r²SCAN+U", "program": "dft", "energy_above_hull_meV_per_atom": 0, "band_gap_eV": 2.77, "band_gap_with_spin_orbit_eV": 2.76, "magnetic_order": "antiferromagnetic"}, "notes_on_the_results": {"notes": ["The gap with spin–orbit coupling is HSE06's, less the 0.02 eV that the coupling takes from the gap in r²SCAN+U on this structure."]}, "run_times": {"this_property": ["HSE06 single point with band energies (48 atoms, 18 k-points, bands at 9 k-points, spin-polarised): 2.3 min on 32 vCPUs (AMD EPYC)."]}}